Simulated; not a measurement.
{"formula": "NaTlS2", "space_group": "R-3m", "property": "refractive index and optical absorption", "method": {"name": "r²SCAN by independent particles, moved to HSE06's gap, without excitons, local fields, phonons or spin–orbit coupling", "program": "dft", "known_error": "In our tests on 54 crystals with direct gaps over 1.2 eV, it missed the refractive index measured below the gap by 3% on average, while Abbe numbers were about a quarter too high, and absorption near the edge was often only half the measured."}, "notes": ["If p, d or f levels of Tl form a band edge, spin–orbit coupling mixes them, which can brighten a weak or forbidden transition, though not one that parity forbids, and can shrink the spread between polarisations.", "The onsets share the error of HSE06's gap. In our tests on 150 semiconductors to which it gave 1 to 4 eV, HSE06 missed the measured gap by 0.3 eV on average, and was up to about 1 eV too narrow in ionic ones.", "Coordinates of k are in the reciprocal axes of the conventional cell."], "caution": "Some of these results are doubtful; see the notes after them.", "structure": {"cell": {"a": 3.922, "c": 20.023}, "sites": [["Na", "3a", 0, 0, 0], ["Tl", "3b", 0, 0, 0.5], ["S", "6c", 0, 0, 0.2426]], "relaxed_in": "r²SCAN", "starting_structure": "a calculated one from the Open Quantum Materials Database"}, "values": {"refractive_index_at_long_wavelengths": 2.65, "electronic_permittivity": 7.01, "refractive_index_at_589_nm": 3.02, "refractive_index_at_589_nm_by_polarisation": {"across c": 3.08, "along c": 2.89}, "birefringence_at_long_wavelengths": 0.134, "birefringence_at_589_nm": 0.192, "abbe_number": null, "onset_of_direct_absorption_at_1_per_μm_eV": 2.22, "onset_above_band_gap_eV": 0.69, "onset_of_direct_absorption_at_10_per_μm_eV": 2.8, "direct_absorption_at_589_nm_per_μm": 0.68, "efficiency_of_an_ideal_solar_cell_0.5_μm_thick_by_direct_absorption_percent": 14.5}, "ground_state": {"method": "r²SCAN", "program": "dft", "energy_above_hull_meV_per_atom": 6, "magnetic_order": "none"}, "notes_on_the_results": {"notes": ["Every transition is moved up by 0.50 eV, which makes the least direct gap 1.72 eV, as in HSE06. The band gap in HSE06 is 1.53 eV, and without phonons nothing is absorbed between the two.", "The transition across r²SCAN's least direct gap, at the zone-boundary point k = (0, 0.5, 1), is forbidden or nearly so: its Kane energy 2|p|²/m is under 0.01 eV. The first transition at that point whose mean Kane energy is 1 eV or more lies 1.59 eV higher.", "Direct absorption that is under 1 per μm, but can still matter in a thick piece, begins at the least direct gap of 1.72 eV.", "Some polarisation reaches 1 per μm at 2.14 eV, and at 2.25 eV all of them do, a spread of 0.11 eV. By axis, it is first reached at 2.14 eV across c and 2.25 eV along c.", "Up to 9 eV, the mean ε₂, smoothed by 0.1 eV, has peaks of 15 at 4.0 eV, 9.6 at 5.6 eV and 6.7 at 7.9 eV.", "Light of 589 nm lies above the direct gap, so the index there is the real part of a complex one, which we haven't tested and which can change fast with the wavelength. The mean index rises by 0.2946 from 656 to 486 nm, for an Abbe number of 6.9, which doesn't count, since the crystal absorbs at or near those wavelengths.", "Sunlight (AM1.5G) offers 28.1 mA/cm² above the band gap of 1.53 eV, of which a film 500 nm thick on a mirror, with no reflection at its front, absorbs 13.1 by direct transitions. With only the radiative loss of a perfect absorber with that gap, a film's efficiency would be 14.5%.", "The remaining notes are on the crystal's structure and ground state.", "The crystal lies 6 meV per atom above another structure of this formula, one from Alexandria in space group Pna2_1.", "Without spin–orbit coupling, a narrow gap in r²SCAN of a compound of Sb, Te, Hg or Tl can be too wide as well as too narrow."]}, "run_times": {"this_property": ["HSE06 single point with band energies (4 atoms, 196 k-points, bands at 3 k-points): 13 s on 16 vCPUs (AMD EPYC).", "r²SCAN single point with independent-particle optics (4 atoms, 196 k-points, 35 bands, k·p interpolation between the k-points): 25 s on 4 vCPUs (AMD EPYC).", "r²SCAN single point with independent-particle optics (4 atoms, 196 k-points, 1 k-point for the optics, 7 empty bands): 6 s on 4 vCPUs (AMD EPYC).", "Together these used 5.5 vCPU-minutes."]}}